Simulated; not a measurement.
{"material": "amorphous Lu₀.₈Si₀.₂O₁.₆ on 4H-SiC", "family": "amorphous insulators on GaN and silicon carbide", "design": {"channel": "4H-SiC", "host": "Lu", "guest": "Si", "share": 0.2, "nitrogen": 0}, "what": "one periodic stack of amorphous Lu₀.₈Si₀.₂O₁.₆ and 4H-SiC(0001), with two interfaces", "formula": "Lu28C120H24O68Si127", "method": "Quenched from the melt with the learned potential PET-MAD, and partly relaxed in r²SCAN with the channel's inner planes held. The barriers use this stack's line-up, HSE06 edges for the channel, and dielectric-dependent PBE0 edges for the vibrating glass. The channel is two mirrored halves, whose backs are capped with hydrogen and face each other across a gap.", "check_against_measurements": {"summary": "Barriers for holes were compared with 18 photoemission values from three groups, mostly of simple oxides on GaN. A change of insulator within one group's values was 0.63 eV off, against 1.03 eV for predicting no change, but among the metal oxides alone it was hardly better than predicting no change. Barriers for electrons failed the same check (1.6 eV off, no better than no change), and oxynitrides, the interface's own dipole and the other properties are unchecked.", "properties": {"barrier for holes": {"bar": "missed, with an error in a change of 0.63 eV, where 0.5 was allowed and predicting no change gives 1.03", "least_change_taken_as_resolved": "0.65 eV"}}, "failed": {"barrier for electrons": "an error in a change of 1.63 eV, against a bar of 0.50 and 1.60 for predicting no change"}}, "known_limit": "Against 12 measured cases on GaN and SiC, ten of this method's conduction edges were within about 0.8 eV, as often high as low. MgO's was about 3 eV too low, and that of an oxide of Al and Ti 1.5 eV too high. So a change in the barrier for electrons between insulators was no better than predicting none.", "caveats": ["By our own rule, a cell is partly crystallised if its cations' strongest Bragg peak is over half a perfect crystal's. Glassy ones have 0.15 to 0.4 of it, and some lie between.", "The hybrid's gaps of these glasses can miss those of real films by about 2 eV either way. Silica's is 9.9 eV against a measured 8.9 (Afanas'ev and Stesmans, 2000), and MgO's barriers on GaN are 2.3 eV for holes and 0.1 for electrons, against a measured 1.2 and 2.8 (Supardan and colleagues, 2019)."], "quench_ps": 13.8, "partly_crystallised": false, "strongest_bragg_peak_of_the_cations": 0.331, "barriers_ev": {"electrons": 0.53, "holes": 2.424}, "r2scan_gap_at_one_k_point_ev": 2.337, "largest_force_left_ev_angstrom": 0.106, "structure_from_learned_potential": {"lattice_angstrom": [[9.228, 5.328, 0.0], [-9.228, 5.328, 0.0], [0.0, 0.0, 44.011]], "sites_fractional": [["Si", 0.0049, 0.5077, 0.6233], ["Si", 0.1689, 0.8376, 0.6217], ["Si", 0.0043, 0.007, 0.6242], ["Si", 0.1702, 0.3397, 0.6217], ["Si", 0.3383, 0.6676, 0.6193], ["Si", 0.336, 0.1719, 0.6245], ["Si", 0.4993, 0.5075, 0.6215], ["Si", 0.6709, 0.8417, 0.625], ["Si", 0.4967, 0.9982, 0.6237], ["Si", 0.6687, 0.3375, 0.6238], ["Si", 0.8309, 0.6698, 0.6206], ["Si", 0.835, 0.1708, 0.6226], ["C", 0.1709, 0.6716, 0.608], ["C", 0.3345, 0.005, 0.6087], ["C", 0.1697, 0.1715, 0.6093], ["C", 0.3336, 0.5011, 0.6062], ["C", 0.5034, 0.8372, 0.6084], ["C", 0.5021, 0.3386, 0.6095], ["C", 0.6657, 0.6727, 0.608], ["C", 0.8375, 0.0048, 0.6091], ["C", 0.665, 0.168, 0.6096], ["C", 0.835, 0.5025, 0.6087], ["C", 0.0015, 0.8382, 0.6088], ["C", 0.0023, 0.3385, 0.6088], ["Si", 0.1671, 0.6674, 0.5651], ["Si", 0.3337, 0.0011, 0.5657], ["Si", 0.167, 0.1672, 0.5658], ["Si", 0.3332, 0.4997, 0.5642], ["Si", 0.5012, 0.8346, 0.5655], ["Si", 0.5004, 0.334, 0.5659], ["Si", 0.6661, 0.668, 0.5653], ["Si", 0.8341, 0.0005, 0.566], ["Si", 0.6659, 0.1667, 0.566], ["Si", 0.8333, 0.4997, 0.5656], ["Si", 0.0003, 0.8347, 0.5655], ["Si", 0.0003, 0.3341, 0.5656], ["C", 0.1667, 0.5, 0.5513], ["C", 0.3333, 0.8333, 0.5513], ["C", 0.1667, 1.0, 0.5513], ["C", 0.3333, 0.3333, 0.5513], ["C", 0.5, 0.6667, 0.5513], ["C", 0.5, 0.1667, 0.5513], ["C", 0.6667, 0.5, 0.5513], ["C", 0.8333, 0.8333, 0.5513], ["C", 0.6667, 1.0, 0.5513], ["C", 0.8333, 0.3333, 0.5513], ["C", 0.0, 0.6667, 0.5513], ["C", 0.0, 0.1667, 0.5513], ["Si", 0.1667, 0.5, 0.5082], ["Si", 0.3333, 0.8333, 0.5082], ["Si", 0.1667, 1.0, 0.5082], ["Si", 0.3333, 0.3333, 0.5082], ["Si", 0.5, 0.6667, 0.5082], ["Si", 0.5, 0.1667, 0.5082], ["Si", 0.6667, 0.5, 0.5082], ["Si", 0.8333, 0.8333, 0.5082], ["Si", 0.6667, 1.0, 0.5082], ["Si", 0.8333, 0.3333, 0.5082], ["Si", 0.0, 0.6667, 0.5082], ["Si", 0.0, 0.1667, 0.5082], ["C", 0.1667, 0.6667, 0.4939], ["C", 0.3333, 0.0, 0.4939], ["C", 0.1667, 0.1667, 0.4939], ["C", 0.3333, 0.5, 0.4939], ["C", 0.5, 0.8333, 0.4939], ["C", 0.5, 0.3333, 0.4939], ["C", 0.6667, 0.6667, 0.4939], ["C", 0.8333, 0.0, 0.4939], ["C", 0.6667, 0.1667, 0.4939], ["C", 0.8333, 0.5, 0.4939], ["C", 0.0, 0.8333, 0.4939], ["C", 0.0, 0.3333, 0.4939], ["Si", 0.1667, 0.6667, 0.451], ["Si", 0.3333, 0.0, 0.451], ["Si", 0.1667, 0.1667, 0.451], ["Si", 0.3333, 0.5, 0.451], ["Si", 0.5, 0.8333, 0.451], ["Si", 0.5, 0.3333, 0.451], ["Si", 0.6667, 0.6667, 0.451], ["Si", 0.8333, 0.0, 0.451], ["Si", 0.6667, 0.1667, 0.451], ["Si", 0.8333, 0.5, 0.451], ["Si", 0.0, 0.8333, 0.451], ["Si", 0.0, 0.3333, 0.451], ["C", 1.0, 0.5, 0.4369], ["C", 0.1667, 0.8333, 0.4369], ["C", 0.0, 0.0, 0.4369], ["C", 0.1667, 0.3333, 0.4369], ["C", 0.3333, 0.6667, 0.4369], ["C", 0.3333, 0.1667, 0.4369], ["C", 0.5, 0.5, 0.4369], ["C", 0.6667, 0.8333, 0.4369], ["C", 0.5, 1.0, 0.4369], ["C", 0.6667, 0.3333, 0.4369], ["C", 0.8333, 0.6667, 0.4369], ["C", 0.8333, 0.1667, 0.4369], ["Si", 1.0, 0.5, 0.3938], ["Si", 0.1667, 0.8333, 0.3938], ["Si", 0.0, 0.0, 0.3938], ["Si", 0.1667, 0.3333, 0.3938], ["Si", 0.3333, 0.6667, 0.3938], ["Si", 0.3333, 0.1667, 0.3938], ["Si", 0.5, 0.5, 0.3938], ["Si", 0.6667, 0.8333, 0.3938], ["Si", 0.5, 1.0, 0.3938], ["Si", 0.6667, 0.3333, 0.3938], ["Si", 0.8333, 0.6667, 0.3938], ["Si", 0.8333, 0.1667, 0.3938], ["C", 0.1667, 0.6667, 0.3795], ["C", 0.3333, 0.0, 0.3795], ["C", 0.1667, 0.1667, 0.3795], ["C", 0.3333, 0.5, 0.3795], ["C", 0.5, 0.8333, 0.3795], ["C", 0.5, 0.3333, 0.3795], ["C", 0.6667, 0.6667, 0.3795], ["C", 0.8333, 0.0, 0.3795], ["C", 0.6667, 0.1667, 0.3795], ["C", 0.8333, 0.5, 0.3795], ["C", 0.0, 0.8333, 0.3795], ["C", 0.0, 0.3333, 0.3795], ["H", 0.1667, 0.6667, 0.3552], ["H", 0.3333, 0.0, 0.3552], ["H", 0.1667, 0.1667, 0.3552], ["H", 0.3333, 0.5, 0.3552], ["H", 0.5, 0.8333, 0.3552], ["H", 0.5, 0.3333, 0.3552], ["H", 0.6667, 0.6667, 0.3552], ["H", 0.8333, 0.0, 0.3552], ["H", 0.6667, 0.1667, 0.3552], ["H", 0.8333, 0.5, 0.3552], ["H", 0.0, 0.8333, 0.3552], ["H", 0.0, 0.3333, 0.3552], ["Si", 0.0011, 0.5027, 0.9996], ["Si", 0.1681, 0.8324, 0.0017], ["Si", 0.0036, 0.9974, 0.9984], ["Si", 0.1661, 0.3292, 0.9982], ["Si", 0.3326, 0.6638, 0.0015], ["Si", 0.3363, 0.1697, 0.9999], ["Si", 0.493, 0.4978, 0.9987], ["Si", 0.6669, 0.8334, 0.0077], ["Si", 0.4943, 0.9986, 0.9981], ["Si", 0.6687, 0.333, 0.9988], ["Si", 0.8321, 0.6635, 0.9994], ["Si", 0.8325, 0.1647, 0.9988], ["C", 0.1671, 0.6665, 0.0153], ["C", 0.3332, 0.0004, 0.0145], ["C", 0.166, 0.1648, 0.0141], ["C", 0.33, 0.4961, 0.0148], ["C", 0.5005, 0.8357, 0.0142], ["C", 0.5029, 0.3363, 0.0138], ["C", 0.6646, 0.6644, 0.0136], ["C", 0.8361, 0.9992, 0.0137], ["C", 0.6634, 0.1628, 0.0129], ["C", 0.8332, 0.4996, 0.0144], ["C", 0.9988, 0.8301, 0.0139], ["C", 0.9999, 0.3329, 0.0131], ["Si", 0.166, 0.666, 0.0576], ["Si", 0.3337, 0.0006, 0.0573], ["Si", 0.1667, 0.1666, 0.0568], ["Si", 0.3319, 0.498, 0.0572], ["Si", 0.4998, 0.8344, 0.0579], ["Si", 0.5004, 0.3339, 0.0567], ["Si", 0.6661, 0.6653, 0.0577], ["Si", 0.8348, 0.0008, 0.0576], ["Si", 0.6656, 0.1663, 0.0564], ["Si", 0.8335, 0.4998, 0.057], ["Si", 0.0001, 0.8328, 0.057], ["Si", 0.0003, 0.3337, 0.0564], ["C", 0.1667, 0.5, 0.0714], ["C", 0.3333, 0.8333, 0.0714], ["C", 0.1667, 1.0, 0.0714], ["C", 0.3333, 0.3333, 0.0714], ["C", 0.5, 0.6667, 0.0714], ["C", 0.5, 0.1667, 0.0714], ["C", 0.6667, 0.5, 0.0714], ["C", 0.8333, 0.8333, 0.0714], ["C", 0.6667, 1.0, 0.0714], ["C", 0.8333, 0.3333, 0.0714], ["C", 0.0, 0.6667, 0.0714], ["C", 0.0, 0.1667, 0.0714], ["Si", 0.1667, 0.5, 0.1144], ["Si", 0.3333, 0.8333, 0.1144], ["Si", 0.1667, 1.0, 0.1144], ["Si", 0.3333, 0.3333, 0.1144], ["Si", 0.5, 0.6667, 0.1144], ["Si", 0.5, 0.1667, 0.1144], ["Si", 0.6667, 0.5, 0.1144], ["Si", 0.8333, 0.8333, 0.1144], ["Si", 0.6667, 1.0, 0.1144], ["Si", 0.8333, 0.3333, 0.1144], ["Si", 0.0, 0.6667, 0.1144], ["Si", 0.0, 0.1667, 0.1144], ["C", 0.1667, 0.6667, 0.1288], ["C", 0.3333, 0.0, 0.1288], ["C", 0.1667, 0.1667, 0.1288], ["C", 0.3333, 0.5, 0.1288], ["C", 0.5, 0.8333, 0.1288], ["C", 0.5, 0.3333, 0.1288], ["C", 0.6667, 0.6667, 0.1288], ["C", 0.8333, 0.0, 0.1288], ["C", 0.6667, 0.1667, 0.1288], ["C", 0.8333, 0.5, 0.1288], ["C", 0.0, 0.8333, 0.1288], ["C", 0.0, 0.3333, 0.1288], ["Si", 0.1667, 0.6667, 0.1716], ["Si", 0.3333, 0.0, 0.1716], ["Si", 0.1667, 0.1667, 0.1716], ["Si", 0.3333, 0.5, 0.1716], ["Si", 0.5, 0.8333, 0.1716], ["Si", 0.5, 0.3333, 0.1716], ["Si", 0.6667, 0.6667, 0.1716], ["Si", 0.8333, 0.0, 0.1716], ["Si", 0.6667, 0.1667, 0.1716], ["Si", 0.8333, 0.5, 0.1716], ["Si", 0.0, 0.8333, 0.1716], ["Si", 0.0, 0.3333, 0.1716], ["C", 1.0, 0.5, 0.1858], ["C", 0.1667, 0.8333, 0.1858], ["C", 0.0, 0.0, 0.1858], ["C", 0.1667, 0.3333, 0.1858], ["C", 0.3333, 0.6667, 0.1858], ["C", 0.3333, 0.1667, 0.1858], ["C", 0.5, 0.5, 0.1858], ["C", 0.6667, 0.8333, 0.1858], ["C", 0.5, 1.0, 0.1858], ["C", 0.6667, 0.3333, 0.1858], ["C", 0.8333, 0.6667, 0.1858], ["C", 0.8333, 0.1667, 0.1858], ["Si", 1.0, 0.5, 0.2288], ["Si", 0.1667, 0.8333, 0.2288], ["Si", 0.0, 0.0, 0.2288], ["Si", 0.1667, 0.3333, 0.2288], ["Si", 0.3333, 0.6667, 0.2288], ["Si", 0.3333, 0.1667, 0.2288], ["Si", 0.5, 0.5, 0.2288], ["Si", 0.6667, 0.8333, 0.2288], ["Si", 0.5, 1.0, 0.2288], ["Si", 0.6667, 0.3333, 0.2288], ["Si", 0.8333, 0.6667, 0.2288], ["Si", 0.8333, 0.1667, 0.2288], ["C", 0.1667, 0.6667, 0.2432], ["C", 0.3333, 0.0, 0.2432], ["C", 0.1667, 0.1667, 0.2432], ["C", 0.3333, 0.5, 0.2432], ["C", 0.5, 0.8333, 0.2432], ["C", 0.5, 0.3333, 0.2432], ["C", 0.6667, 0.6667, 0.2432], ["C", 0.8333, 0.0, 0.2432], ["C", 0.6667, 0.1667, 0.2432], ["C", 0.8333, 0.5, 0.2432], ["C", 0.0, 0.8333, 0.2432], ["C", 0.0, 0.3333, 0.2432], ["H", 0.1667, 0.6667, 0.2675], ["H", 0.3333, 0.0, 0.2675], ["H", 0.1667, 0.1667, 0.2675], ["H", 0.3333, 0.5, 0.2675], ["H", 0.5, 0.8333, 0.2675], ["H", 0.5, 0.3333, 0.2675], ["H", 0.6667, 0.6667, 0.2675], ["H", 0.8333, 0.0, 0.2675], ["H", 0.6667, 0.1667, 0.2675], ["H", 0.8333, 0.5, 0.2675], ["H", 0.0, 0.8333, 0.2675], ["H", 0.0, 0.3333, 0.2675], ["Lu", 0.4492, 0.1123, 0.8147], ["O", 0.8183, 0.6707, 0.6572], ["O", 0.5829, 0.3476, 0.8359], ["Lu", 0.1325, 0.1974, 0.802], ["O", 0.6619, 0.6132, 0.8949], ["Lu", 0.1743, 0.1871, 0.6963], ["O", 0.281, 0.1384, 0.8317], ["O", 0.1748, 0.8311, 0.9637], ["O", 0.9861, 0.9769, 0.8152], ["O", 0.8298, 0.7647, 0.7672], ["O", 0.6831, 0.3377, 0.962], ["O", 0.0045, 0.311, 0.7899], ["Si", 0.7977, 0.7323, 0.8772], ["O", 0.3315, 0.4745, 0.8887], ["Lu", 0.7853, 0.0233, 0.6963], ["O", 0.4148, 0.9195, 0.7226], ["O", 0.9304, 0.4351, 0.7391], ["O", 0.7892, 0.498, 0.7896], ["O", 0.1415, 0.8141, 0.728], ["O", 0.3009, 0.092, 0.723], ["O", 0.2589, 0.3797, 0.8301], ["Lu", 0.9863, 0.8073, 0.6867], ["O", 0.6663, 0.3404, 0.6618], ["O", 0.3438, 0.6753, 0.9658], ["O", 0.3584, 0.9686, 0.7744], ["O", 0.1748, 0.3242, 0.9608], ["Lu", 0.622, 0.4664, 0.9325], ["Lu", 0.451, 0.4268, 0.7497], ["Lu", 0.1179, 0.3832, 0.8675], ["O", 0.1122, 0.6308, 0.7818], ["Lu", 0.3929, 0.6004, 0.8182], ["O", 0.4837, 0.5207, 0.659], ["Lu", 0.1791, 0.1279, 0.9335], ["O", 0.2521, 0.5631, 0.7062], ["O", 0.0645, 0.4254, 0.9093], ["Lu", 0.7199, 0.3618, 0.8738], ["O", 0.6168, 0.634, 0.7271], ["Lu", 0.5056, 0.1572, 0.6917], ["O", 0.0022, 0.2257, 0.7101], ["Lu", 0.3158, 0.8309, 0.8714], ["O", 0.7684, 0.8614, 0.8635], ["O", 0.4746, 0.9793, 0.661], ["Lu", 0.9528, 0.6443, 0.7544], ["O", 0.7537, 0.1958, 0.8908], ["Lu", 0.0433, 0.6329, 0.8254], ["O", 0.3651, 0.6095, 0.7706], ["Lu", 0.9874, 0.6862, 0.9319], ["Lu", 0.2687, 0.5202, 0.932], ["O", 0.4615, 0.9775, 0.9606], ["O", 0.5242, 0.3088, 0.8972], ["O", 0.8237, 0.6576, 0.9622], ["O", 0.3453, 0.1746, 0.9635], ["Lu", 0.6569, 0.5196, 0.6898], ["Lu", 0.2912, 0.7704, 0.6867], ["O", 0.1941, 0.3601, 0.6598], ["Lu", 0.7132, 0.2962, 0.754], ["O", 0.5826, 0.3479, 0.7231], ["O", 0.004, 0.517, 0.9626], ["Lu", 0.3773, 0.321, 0.8669], ["Lu", 0.9111, 0.3542, 0.6926], ["O", 0.3576, 0.4019, 0.7048], ["O", 0.5234, 0.3023, 0.7809], ["O", 0.5714, 0.553, 0.8031], ["O", 0.0188, 0.0149, 0.6619], ["O", 0.2704, 0.9822, 0.9142], ["O", 0.9144, 0.4084, 0.8387], ["O", 0.6796, 0.8946, 0.7431], ["Si", 0.6283, 0.4373, 0.8041], ["O", 0.1569, 0.1753, 0.885], ["O", 0.6785, 0.8599, 0.6615], ["O", 0.8369, 0.1784, 0.6595], ["O", 0.8772, 0.8899, 0.7141], ["O", 0.01, 0.9925, 0.9619], ["O", 0.7023, 0.1721, 0.7143], ["Si", 0.3153, 0.8978, 0.9392], ["O", 0.832, 0.1553, 0.9628], ["Si", 0.3276, 0.5024, 0.6793], ["O", 0.2278, 0.2992, 0.7607], ["Lu", 0.7734, 0.798, 0.8125], ["O", 0.1667, 0.832, 0.6594], ["O", 0.4877, 0.5052, 0.962], ["Lu", 0.486, 0.8376, 0.766], ["O", 0.3394, 0.1747, 0.6619], ["O", 0.9067, 0.1696, 0.8387], ["O", 0.8329, 0.4944, 0.9104], ["Lu", 0.7074, 0.0269, 0.8608], ["Lu", 0.1404, 0.4546, 0.7533], ["O", 0.5776, 0.8235, 0.8093], ["Si", 0.8801, 0.273, 0.8151], ["O", 0.7169, 0.1972, 0.8005], ["Lu", 0.0823, 0.9777, 0.8576], ["O", 0.4997, 0.9998, 0.8497], ["O", 0.8627, 0.6136, 0.711], ["O", 0.289, 0.76, 0.9174], ["O", 0.9523, 0.814, 0.8958], ["O", 0.0164, 0.5198, 0.66], ["Lu", 0.8622, 0.3197, 0.9333], ["O", 0.2318, 0.6262, 0.846], ["Si", 0.2952, 0.9536, 0.7395], ["Si", 0.7503, 0.7895, 0.7383], ["O", 0.8359, 0.6743, 0.8447], ["O", 0.3452, 0.6485, 0.6568], ["O", 0.1602, 0.8382, 0.8465]]}, "structure_after_r2scan": {"lattice_angstrom": [[9.228, 5.328, 0.0], [-9.228, 5.328, 0.0], [0.0, 0.0, 44.011]], "sites_fractional": [["Si", 0.0017, 0.5038, 0.6234], ["Si", 0.1675, 0.8339, 0.6221], ["Si", 0.002, 0.0027, 0.6237], ["Si", 0.1674, 0.3373, 0.6213], ["Si", 0.3359, 0.6652, 0.6198], ["Si", 0.3351, 0.1687, 0.6241], ["Si", 0.4973, 0.5053, 0.6214], ["Si", 0.6688, 0.8387, 0.6247], ["Si", 0.4958, 0.9954, 0.6236], ["Si", 0.6661, 0.3353, 0.6234], ["Si", 0.8292, 0.6665, 0.6204], ["Si", 0.8336, 0.1691, 0.6228], ["C", 0.1688, 0.6685, 0.6082], ["C", 0.3331, 0.0017, 0.6088], ["C", 0.1682, 0.1693, 0.6094], ["C", 0.3317, 0.4993, 0.6063], ["C", 0.5012, 0.8341, 0.6084], ["C", 0.5, 0.3368, 0.6092], ["C", 0.6644, 0.6701, 0.608], ["C", 0.8358, 0.0028, 0.6091], ["C", 0.6636, 0.1659, 0.6096], ["C", 0.8331, 0.5001, 0.6084], ["C", 0.0003, 0.8348, 0.6087], ["C", 0.0003, 0.3359, 0.6085], ["Si", 0.1668, 0.6669, 0.5653], ["Si", 0.3334, 0.0004, 0.5658], ["Si", 0.1668, 0.1669, 0.5659], ["Si", 0.333, 0.4996, 0.5643], ["Si", 0.5007, 0.8339, 0.5655], ["Si", 0.5, 0.3338, 0.5659], ["Si", 0.6659, 0.6675, 0.5654], ["Si", 0.8338, 0.0002, 0.5661], ["Si", 0.6656, 0.1662, 0.5661], ["Si", 0.8331, 0.4992, 0.5656], ["Si", 0.0002, 0.8339, 0.5656], ["Si", 0.9999, 0.3336, 0.5656], ["C", 0.1667, 0.5, 0.5513], ["C", 0.3333, 0.8333, 0.5513], ["C", 0.1667, 1.0, 0.5513], ["C", 0.3333, 0.3333, 0.5513], ["C", 0.5, 0.6667, 0.5513], ["C", 0.5, 0.1667, 0.5513], ["C", 0.6667, 0.5, 0.5513], ["C", 0.8333, 0.8333, 0.5513], ["C", 0.6667, 1.0, 0.5513], ["C", 0.8333, 0.3333, 0.5513], ["C", 0.0, 0.6667, 0.5513], ["C", 0.0, 0.1667, 0.5513], ["Si", 0.1667, 0.5, 0.5082], ["Si", 0.3333, 0.8333, 0.5082], ["Si", 0.1667, 1.0, 0.5082], ["Si", 0.3333, 0.3333, 0.5082], ["Si", 0.5, 0.6667, 0.5082], ["Si", 0.5, 0.1667, 0.5082], ["Si", 0.6667, 0.5, 0.5082], ["Si", 0.8333, 0.8333, 0.5082], ["Si", 0.6667, 1.0, 0.5082], ["Si", 0.8333, 0.3333, 0.5082], ["Si", 0.0, 0.6667, 0.5082], ["Si", 0.0, 0.1667, 0.5082], ["C", 0.1667, 0.6667, 0.4939], ["C", 0.3333, 0.0, 0.4939], ["C", 0.1667, 0.1667, 0.4939], ["C", 0.3333, 0.5, 0.4939], ["C", 0.5, 0.8333, 0.4939], ["C", 0.5, 0.3333, 0.4939], ["C", 0.6667, 0.6667, 0.4939], ["C", 0.8333, 0.0, 0.4939], ["C", 0.6667, 0.1667, 0.4939], ["C", 0.8333, 0.5, 0.4939], ["C", 0.0, 0.8333, 0.4939], ["C", 0.0, 0.3333, 0.4939], ["Si", 0.1667, 0.6667, 0.451], ["Si", 0.3333, 0.0, 0.451], ["Si", 0.1667, 0.1667, 0.451], ["Si", 0.3333, 0.5, 0.451], ["Si", 0.5, 0.8333, 0.451], ["Si", 0.5, 0.3333, 0.451], ["Si", 0.6667, 0.6667, 0.451], ["Si", 0.8333, 0.0, 0.451], ["Si", 0.6667, 0.1667, 0.451], ["Si", 0.8333, 0.5, 0.451], ["Si", 0.0, 0.8333, 0.451], ["Si", 0.0, 0.3333, 0.451], ["C", 1.0, 0.5, 0.4369], ["C", 0.1667, 0.8333, 0.4369], ["C", 0.0, 0.0, 0.4369], ["C", 0.1667, 0.3333, 0.4369], ["C", 0.3333, 0.6667, 0.4369], ["C", 0.3333, 0.1667, 0.4369], ["C", 0.5, 0.5, 0.4369], ["C", 0.6667, 0.8333, 0.4369], ["C", 0.5, 1.0, 0.4369], ["C", 0.6667, 0.3333, 0.4369], ["C", 0.8333, 0.6667, 0.4369], ["C", 0.8333, 0.1667, 0.4369], ["Si", 1.0, 0.5, 0.3938], ["Si", 0.1667, 0.8333, 0.3938], ["Si", 0.0, 0.0, 0.3938], ["Si", 0.1667, 0.3333, 0.3938], ["Si", 0.3333, 0.6667, 0.3938], ["Si", 0.3333, 0.1667, 0.3938], ["Si", 0.5, 0.5, 0.3938], ["Si", 0.6667, 0.8333, 0.3938], ["Si", 0.5, 1.0, 0.3938], ["Si", 0.6667, 0.3333, 0.3938], ["Si", 0.8333, 0.6667, 0.3938], ["Si", 0.8333, 0.1667, 0.3938], ["C", 0.1667, 0.6667, 0.3795], ["C", 0.3333, 0.0, 0.3795], ["C", 0.1667, 0.1667, 0.3795], ["C", 0.3333, 0.5, 0.3795], ["C", 0.5, 0.8333, 0.3795], ["C", 0.5, 0.3333, 0.3795], ["C", 0.6667, 0.6667, 0.3795], ["C", 0.8333, 0.0, 0.3795], ["C", 0.6667, 0.1667, 0.3795], ["C", 0.8333, 0.5, 0.3795], ["C", 0.0, 0.8333, 0.3795], ["C", 0.0, 0.3333, 0.3795], ["H", 0.1667, 0.6667, 0.3552], ["H", 0.3333, 0.0, 0.3552], ["H", 0.1667, 0.1667, 0.3552], ["H", 0.3333, 0.5, 0.3552], ["H", 0.5, 0.8333, 0.3552], ["H", 0.5, 0.3333, 0.3552], ["H", 0.6667, 0.6667, 0.3552], ["H", 0.8333, 0.0, 0.3552], ["H", 0.6667, 0.1667, 0.3552], ["H", 0.8333, 0.5, 0.3552], ["H", 0.0, 0.8333, 0.3552], ["H", 0.0, 0.3333, 0.3552], ["Si", 0.0007, 0.4997, 0.9999], ["Si", 0.1671, 0.8324, 0.0021], ["Si", 0.0024, 0.9968, 0.9988], ["Si", 0.1662, 0.328, 0.9985], ["Si", 0.3335, 0.664, 0.0014], ["Si", 0.3361, 0.1677, 0.0002], ["Si", 0.4936, 0.4973, 0.9986], ["Si", 0.667, 0.8325, 0.0075], ["Si", 0.4941, 0.9965, 0.9987], ["Si", 0.6683, 0.3317, 0.9986], ["Si", 0.8341, 0.6629, 0.9988], ["Si", 0.8313, 0.162, 0.9992], ["C", 0.167, 0.6659, 0.015], ["C", 0.3331, 0.999, 0.0148], ["C", 0.1663, 0.1641, 0.0142], ["C", 0.3302, 0.4958, 0.0146], ["C", 0.5007, 0.8343, 0.0146], ["C", 0.5028, 0.3352, 0.0137], ["C", 0.6658, 0.6638, 0.0131], ["C", 0.8355, 0.998, 0.0142], ["C", 0.6631, 0.162, 0.0129], ["C", 0.8332, 0.4982, 0.0142], ["C", 0.9984, 0.8297, 0.0139], ["C", 0.9996, 0.3307, 0.0132], ["Si", 0.166, 0.6658, 0.0574], ["Si", 0.3337, 0.0004, 0.0573], ["Si", 0.1667, 0.1664, 0.0568], ["Si", 0.3319, 0.4979, 0.057], ["Si", 0.5, 0.8342, 0.058], ["Si", 0.5004, 0.3338, 0.0566], ["Si", 0.6665, 0.6653, 0.0575], ["Si", 0.8344, 0.0004, 0.0577], ["Si", 0.6654, 0.1661, 0.0564], ["Si", 0.8335, 0.4997, 0.0568], ["Si", 0.9998, 0.8325, 0.057], ["Si", 0.0002, 0.3332, 0.0564], ["C", 0.1667, 0.5, 0.0714], ["C", 0.3333, 0.8333, 0.0714], ["C", 0.1667, 1.0, 0.0714], ["C", 0.3333, 0.3333, 0.0714], ["C", 0.5, 0.6667, 0.0714], ["C", 0.5, 0.1667, 0.0714], ["C", 0.6667, 0.5, 0.0714], ["C", 0.8333, 0.8333, 0.0714], ["C", 0.6667, 1.0, 0.0714], ["C", 0.8333, 0.3333, 0.0714], ["C", 0.0, 0.6667, 0.0714], ["C", 0.0, 0.1667, 0.0714], ["Si", 0.1667, 0.5, 0.1144], ["Si", 0.3333, 0.8333, 0.1144], ["Si", 0.1667, 1.0, 0.1144], ["Si", 0.3333, 0.3333, 0.1144], ["Si", 0.5, 0.6667, 0.1144], ["Si", 0.5, 0.1667, 0.1144], ["Si", 0.6667, 0.5, 0.1144], ["Si", 0.8333, 0.8333, 0.1144], ["Si", 0.6667, 1.0, 0.1144], ["Si", 0.8333, 0.3333, 0.1144], ["Si", 0.0, 0.6667, 0.1144], ["Si", 0.0, 0.1667, 0.1144], ["C", 0.1667, 0.6667, 0.1288], ["C", 0.3333, 0.0, 0.1288], ["C", 0.1667, 0.1667, 0.1288], ["C", 0.3333, 0.5, 0.1288], ["C", 0.5, 0.8333, 0.1288], ["C", 0.5, 0.3333, 0.1288], ["C", 0.6667, 0.6667, 0.1288], ["C", 0.8333, 0.0, 0.1288], ["C", 0.6667, 0.1667, 0.1288], ["C", 0.8333, 0.5, 0.1288], ["C", 0.0, 0.8333, 0.1288], ["C", 0.0, 0.3333, 0.1288], ["Si", 0.1667, 0.6667, 0.1716], ["Si", 0.3333, 0.0, 0.1716], ["Si", 0.1667, 0.1667, 0.1716], ["Si", 0.3333, 0.5, 0.1716], ["Si", 0.5, 0.8333, 0.1716], ["Si", 0.5, 0.3333, 0.1716], ["Si", 0.6667, 0.6667, 0.1716], ["Si", 0.8333, 0.0, 0.1716], ["Si", 0.6667, 0.1667, 0.1716], ["Si", 0.8333, 0.5, 0.1716], ["Si", 0.0, 0.8333, 0.1716], ["Si", 0.0, 0.3333, 0.1716], ["C", 1.0, 0.5, 0.1858], ["C", 0.1667, 0.8333, 0.1858], ["C", 0.0, 0.0, 0.1858], ["C", 0.1667, 0.3333, 0.1858], ["C", 0.3333, 0.6667, 0.1858], ["C", 0.3333, 0.1667, 0.1858], ["C", 0.5, 0.5, 0.1858], ["C", 0.6667, 0.8333, 0.1858], ["C", 0.5, 1.0, 0.1858], ["C", 0.6667, 0.3333, 0.1858], ["C", 0.8333, 0.6667, 0.1858], ["C", 0.8333, 0.1667, 0.1858], ["Si", 1.0, 0.5, 0.2288], ["Si", 0.1667, 0.8333, 0.2288], ["Si", 0.0, 0.0, 0.2288], ["Si", 0.1667, 0.3333, 0.2288], ["Si", 0.3333, 0.6667, 0.2288], ["Si", 0.3333, 0.1667, 0.2288], ["Si", 0.5, 0.5, 0.2288], ["Si", 0.6667, 0.8333, 0.2288], ["Si", 0.5, 1.0, 0.2288], ["Si", 0.6667, 0.3333, 0.2288], ["Si", 0.8333, 0.6667, 0.2288], ["Si", 0.8333, 0.1667, 0.2288], ["C", 0.1667, 0.6667, 0.2432], ["C", 0.3333, 0.0, 0.2432], ["C", 0.1667, 0.1667, 0.2432], ["C", 0.3333, 0.5, 0.2432], ["C", 0.5, 0.8333, 0.2432], ["C", 0.5, 0.3333, 0.2432], ["C", 0.6667, 0.6667, 0.2432], ["C", 0.8333, 0.0, 0.2432], ["C", 0.6667, 0.1667, 0.2432], ["C", 0.8333, 0.5, 0.2432], ["C", 0.0, 0.8333, 0.2432], ["C", 0.0, 0.3333, 0.2432], ["H", 0.1667, 0.6667, 0.2675], ["H", 0.3333, 0.0, 0.2675], ["H", 0.1667, 0.1667, 0.2675], ["H", 0.3333, 0.5, 0.2675], ["H", 0.5, 0.8333, 0.2675], ["H", 0.5, 0.3333, 0.2675], ["H", 0.6667, 0.6667, 0.2675], ["H", 0.8333, 0.0, 0.2675], ["H", 0.6667, 0.1667, 0.2675], ["H", 0.8333, 0.5, 0.2675], ["H", 0.0, 0.8333, 0.2675], ["H", 0.0, 0.3333, 0.2675], ["Lu", 0.4241, 0.1137, 0.8164], ["O", 0.8166, 0.6649, 0.657], ["O", 0.578, 0.3486, 0.8362], ["Lu", 0.1288, 0.2197, 0.802], ["O", 0.6768, 0.6303, 0.8952], ["Lu", 0.1738, 0.1774, 0.6934], ["O", 0.2705, 0.1625, 0.8314], ["O", 0.1718, 0.8353, 0.9638], ["O", 0.9862, 0.9911, 0.8125], ["O", 0.823, 0.7652, 0.7671], ["O", 0.6824, 0.3367, 0.9616], ["O", 0.0063, 0.3353, 0.7907], ["Si", 0.8185, 0.7436, 0.8782], ["O", 0.3319, 0.4936, 0.8881], ["Lu", 0.7817, 0.0177, 0.6957], ["O", 0.4204, 0.9394, 0.7232], ["O", 0.9405, 0.4446, 0.7393], ["O", 0.7759, 0.4973, 0.7884], ["O", 0.1437, 0.8167, 0.7283], ["O", 0.2928, 0.1, 0.7251], ["O", 0.2551, 0.4017, 0.831], ["Lu", 0.9822, 0.8009, 0.6865], ["O", 0.6576, 0.3373, 0.6611], ["O", 0.3471, 0.6772, 0.9657], ["O", 0.3539, 0.9785, 0.7754], ["O", 0.1754, 0.3223, 0.9609], ["Lu", 0.631, 0.4774, 0.9326], ["Lu", 0.4456, 0.412, 0.7472], ["Lu", 0.1127, 0.4091, 0.8664], ["O", 0.0985, 0.6456, 0.7849], ["Lu", 0.3999, 0.6228, 0.8224], ["O", 0.4804, 0.519, 0.659], ["Lu", 0.178, 0.1292, 0.9348], ["O", 0.2473, 0.5586, 0.707], ["O", 0.058, 0.4215, 0.9102], ["Lu", 0.7028, 0.3421, 0.8744], ["O", 0.6046, 0.6232, 0.7281], ["Lu", 0.5121, 0.1567, 0.6914], ["O", 0.9978, 0.1978, 0.7092], ["Lu", 0.3148, 0.8617, 0.8745], ["O", 0.8076, 0.8859, 0.8652], ["O", 0.4758, 0.9761, 0.6611], ["Lu", 0.945, 0.6497, 0.755], ["O", 0.7463, 0.1826, 0.8912], ["Lu", 0.0429, 0.6547, 0.8286], ["O", 0.3686, 0.6659, 0.7775], ["Lu", 0.9972, 0.6691, 0.9313], ["Lu", 0.2639, 0.5193, 0.9325], ["O", 0.4611, 0.9722, 0.9611], ["O", 0.5183, 0.3197, 0.8978], ["O", 0.8317, 0.6551, 0.9615], ["O", 0.3431, 0.1688, 0.9639], ["Lu", 0.6554, 0.5152, 0.6889], ["Lu", 0.299, 0.7776, 0.6878], ["O", 0.1873, 0.3578, 0.6596], ["Lu", 0.7207, 0.3028, 0.7533], ["O", 0.5827, 0.3413, 0.7226], ["O", 0.0046, 0.5081, 0.9627], ["Lu", 0.3711, 0.3347, 0.8679], ["Lu", 0.9374, 0.3513, 0.6942], ["O", 0.3512, 0.3935, 0.7036], ["O", 0.5114, 0.3021, 0.7817], ["O", 0.5705, 0.5625, 0.8065], ["O", 0.016, 0.005, 0.6614], ["O", 0.293, 0.9909, 0.914], ["O", 0.9065, 0.4187, 0.8394], ["O", 0.6707, 0.8892, 0.7439], ["Si", 0.6181, 0.4389, 0.8044], ["O", 0.1616, 0.1805, 0.8869], ["O", 0.6741, 0.8542, 0.6611], ["O", 0.837, 0.1777, 0.6596], ["O", 0.8592, 0.8729, 0.7126], ["O", 0.0066, 0.9941, 0.9622], ["O", 0.7134, 0.1771, 0.7144], ["Si", 0.3138, 0.8952, 0.9405], ["O", 0.8283, 0.1483, 0.9631], ["Si", 0.3231, 0.4987, 0.6793], ["O", 0.2391, 0.3462, 0.7643], ["Lu", 0.7804, 0.8036, 0.8126], ["O", 0.1668, 0.8262, 0.6599], ["O", 0.4893, 0.505, 0.9618], ["Lu", 0.512, 0.8837, 0.7724], ["O", 0.3399, 0.1684, 0.6615], ["O", 0.9133, 0.1862, 0.8386], ["O", 0.8285, 0.4848, 0.909], ["Lu", 0.711, 0.0247, 0.8579], ["Lu", 0.1566, 0.4982, 0.7581], ["O", 0.6018, 0.8509, 0.8161], ["Si", 0.8785, 0.2864, 0.8153], ["O", 0.7177, 0.197, 0.7994], ["Lu", 0.0756, 0.9949, 0.8565], ["O", 0.5014, 0.0178, 0.8506], ["O", 0.8557, 0.6121, 0.7118], ["O", 0.2629, 0.748, 0.9187], ["O", 0.9751, 0.8121, 0.8957], ["O", 0.0101, 0.5114, 0.66], ["Lu", 0.8528, 0.3077, 0.9333], ["O", 0.2256, 0.6444, 0.8497], ["Si", 0.2935, 0.9613, 0.7402], ["Si", 0.7373, 0.7814, 0.7382], ["O", 0.8536, 0.6906, 0.8445], ["O", 0.3408, 0.6459, 0.6575], ["O", 0.1814, 0.8783, 0.8435]]}, "definitions": "The barrier for holes is the channel's valence edge less the insulator's, and that for electrons is the insulator's conduction edge less the channel's. By our own rule, the glass's valence edge passes over one filled level for every 20 anions, which in oxides usually puts it 0.2 to 0.7 eV under the highest, and with nitrogen can put it further. Its conduction edge passes over up to as many empty levels that are spread over fewer than ten atoms.", "run_times": ["r²SCAN and HSE06 on the channel's crystal (8 atoms): 8 s on 16 vCPUs (Intel Xeon).", "melt, quench and vibrations of the glass with PET-MAD, 6 runs (104 atoms): 1,004 to 2,505 s each on 4 vCPUs (AMD EPYC, Intel Xeon).", "r²SCAN relaxation of the glass in the DFT code, 6 runs (104 atoms): 158 to 762 s each on 16 vCPUs (AMD EPYC, Intel Xeon).", "levels of the glass in the DFT code, once with HSE06 and twice with dielectric-dependent PBE0, 6 runs (104 atoms): 435 to 1,070 s each on 16 vCPUs (AMD EPYC, Intel Xeon).", "melt and quench of the insulator on the channel with PET-MAD, 10 runs (271 atoms): 732 to 2,249 s each on 16 vCPUs (AMD EPYC, Intel Xeon).", "r²SCAN relaxation of the stack in the DFT code, 10 runs (367 atoms): 193 to 466 s each on 16 vCPUs (AMD EPYC, Intel Xeon)."]}